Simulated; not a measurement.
{"formula": "Na3Cr3GeSe8", "space_group": "R-3m", "property": "band gap", "method": {"name": "HSE06, without phonons or spin–orbit coupling", "program": "dft", "known_error": "In our tests on 44 magnetic insulators of 3d metals, HSE06 missed the measured gap, mostly an edge of absorption, by 0.7 eV on average, and was usually too wide."}, "notes": ["Whether the gap is direct is judged in the zone of the magnetic cell, which is twice as large as the crystal's primitive cell and folds its bands.", "HSE06 can open a false gap in a magnetic chalcogenide, pnictide or intermetallic compound of V, Cr, Fe, Co or Ni that is really a metal, or make a real gap far too wide: in one of our tests three times the measured one.", "The remaining notes are on the crystal's structure and ground state.", "r²SCAN can choose the wrong magnetic order, or give one to a crystal that really has none."], "caution": "The crystal's structure or ground state is in some doubt; see the notes after the results.", "structure": {"cell": {"a": 7.415, "c": 20.76}, "sites": [["Na", "9d", 0.5, 0, 0.5], ["Cr", "9e", 0.5, 0, 0], ["Ge", "3a", 0, 0, 0], ["Se", "6c", 0, 0, 0.2658], ["Se", "18h", 0.1651, 0.8349, 0.5993]], "relaxed_in": "r²SCAN", "starting_structure": "a calculated one from the Alexandria database"}, "values": {"band_gap_eV": 0.63, "gap_type": "direct", "least_direct_gap_eV": 0.63}, "ground_state": {"method": "r²SCAN", "program": "dft", "energy_above_hull_meV_per_atom": 16, "band_gap_eV": 0.39, "magnetic_order": "antiferromagnetic"}, "notes_on_the_results": {"notes": ["The remaining notes are on the crystal's structure and ground state.", "In its magnetic order, a distortion strains the crystal by up to 0.3% and shifts atoms by up to 0.02 Å, which is averaged out in the structure that is given."]}, "run_times": {"this_property": ["HSE06 single point with band energies, 2 runs (30 atoms, 12 k-points, bands at 6 k-points, spin-polarised): 2.6 to 4.0 min each on 32 vCPUs (Intel Xeon).", "PBEsol+U single point, 6 runs (30 atoms, 6 k-points, spin-polarised): 29 to 42 s each on 4 vCPUs (Intel Xeon), summing to 4.0 min.", "PBEsol+U search for the lowest filling of the orbitals (30 atoms, 6 k-points, spin-polarised, light settings): 85 s on 4 vCPUs (Intel Xeon).", "Together these used 3.9 vCPU-hours."]}}